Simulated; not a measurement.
{"formula": "CeCoSi2", "space_group": "Cmcm", "property": "Bader charges", "method": {"name": "r²SCAN, with Bader's analysis of the density", "program": "our DFT code", "known_error": "In our tests on over 100 crystals, our DFT code's and VASP's mean charges of an element differed by 0.01 e in the median, and by about 0.3 e at most, in perchlorates, where our DFT code's match a calculation with all the electrons."}, "notes": ["Sites are numbered by element in the order of the structure's list, and are given only where an element's atoms differ by 0.05 e or more.", "A Bader charge is not an oxidation state: in a salt it's usually smaller, and in an alloy it also counts how the atoms share the space.", "Our own script averages the atoms' charges, and gives any maximum of the density on a bond between two like atoms of a non-metal or metalloid to those atoms.", "Electrons between the atoms, as in an electride, count as an atom's unless the density has a maximum there.", "The remaining notes are on the crystal's structure and ground state.", "r²SCAN leaves the 4f electron of trivalent Ce at the Fermi level, which can make an insulator a metal. A partly filled 4f shell has several states in r²SCAN, and a calculation can end in one that is up to 0.1 eV per atom above the lowest."], "caution": "The crystal's structure or ground state is in some doubt; see the notes after the results.", "structure": {"cell": {"a": 4.051, "b": 16.366, "c": 4.006}, "sites": [["Ce", "4c", 0, 0.1098, 0.25], ["Co", "4c", 0, 0.3214, 0.25], ["Si", "4c", 0, 0.4589, 0.25], ["Si", "4c", 0, 0.7503, 0.25]], "relaxed_in": "r²SCAN", "starting_structure": "a calculated one from the Materials Project"}, "values": {"mean_charges_e": {"Ce": 1.47, "Co": -0.84, "Si": -0.32}, "charges_of_unlike_sites_e": {"Si1": -0.65, "Si2": 0.02}, "mean_basin_volumes_Å3": {"Ce": 18.9, "Co": 14.2, "Si": 16.6}}, "ground_state": {"method": "r²SCAN", "program": "our DFT code", "energy_above_hull_meV_per_atom": 0, "magnetic_order": "antiferromagnetic", "kind_of_order_is_decided_in_this_method": false}, "notes_on_the_results": {"notes": ["The remaining notes are on the crystal's structure and ground state.", "The magnetic order is undecided, since the lowest states are too close to rank with confidence. DFT often gives a metal weak moments that the real one lacks, so this one's may not be real."]}, "run_times": {"this_property": ["Our DFT code, r²SCAN single point with Bader charges (16 atoms, 336 k-points, spin-polarised): 80 s on 16 vCPUs (AMD EPYC)."]}}